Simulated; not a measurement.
{"formula": "CsAg2AuS2", "space_group": "C2/m", "property": "relaxed structure and formation energy", "method": {"name": "r²SCAN+rVV10", "program": "dft"}, "notes": ["A learned potential took the relaxation's first steps, and DFT finished it. No distortion of lower symmetry was looked for, except any that an order of spins or orbitals brings, so the crystal may be unstable against one.", "The values with spin–orbit coupling rest on a further run, with no atom moved. All the others leave it out.", "The hull is built from a list of measured and predicted phases of these elements, in the same method. Most of those were relaxed by a learned potential and then loosely by DFT, which in a few left the potential's cell as it was.", "In our tests the cohesive energies of 22 transition metals missed by 0.4 eV per atom on average, and a compound carries its elements' errors in proportion.", "The formation energy is relative to bcc Cs, fcc Ag, fcc Au and orthorhombic S₈.", "Our list of phases has no other structure of this formula, so none was compared.", "r²SCAN+rVV10 puts Cu's and Ag's filled d levels too high, so such a compound's gap is typically 0.6 to 1.1 eV too narrow, and can close."], "structure": {"cell": {"a": 10.511, "b": 5.871, "c": 5.5, "beta": 92.16}, "sites": [["Cs", "2a", 0, 0, 0], ["Ag", "4f", 0.25, 0.25, 0.5], ["Au", "2d", 0, 0.5, 0.5], ["S", "4i", 0.3353, 0, 0.2043]], "relaxed_in": "r²SCAN+rVV10", "before_relaxation": {"source": "a calculated one from the Open Quantum Materials Database", "space_group": "C2/m", "cell": {"a": 10.832, "b": 6.026, "c": 5.748, "beta": 91.82}, "sites": [["Cs", "2a", 0, 0, 0], ["Ag", "4f", 0.25, 0.25, 0.5], ["Au", "2d", 0, 0.5, 0.5], ["S", "4i", 0.3364, 0, 0.2216]]}}, "values": {"formation_energy_eV_per_atom": -0.513, "energy_above_hull_meV_per_atom": 5, "cohesive_energy_eV_per_atom": 3.36, "band_gap_eV": 1.95, "gap_is_direct": false, "least_direct_gap_eV": 2.36, "density_g_per_cm3": 5.97, "volume_Å3_per_atom": 28.26, "magnetic_order": "none", "formation_energy_with_spin_orbit_eV_per_atom": -0.508, "band_gap_with_spin_orbit_eV": 1.88, "least_direct_gap_with_spin_orbit_eV": 2.24, "dimensions_of_bonding": 3, "is_polar": false, "nearest_neighbours_Å": {"Au–S": 2.33, "Ag–S": 2.39, "Cs–S": 3.61}, "neighbours": {"Cs": "6 S (4 at 3.61 and 2 at 3.66 Å)", "Ag": "2 S at 2.39 Å (180° apart), 2 Ag at 2.94 Å and 2 Au at 3.01 Å", "Au": "2 S at 2.33 Å (180° apart) and 4 Ag at 3.01 Å", "S": "1 Au at 2.33 Å, 2 Ag at 2.39 Å and 3 Cs (2 at 3.61 and 1 at 3.66 Å)"}, "lowest_mixture_of_other_formulas": [{"formula": "CsAg3S2", "space_group": "C2/m", "share_of_atoms": 0.5, "formation_energy_eV_per_atom": -0.513, "structure_is_from": "the Materials Project"}, {"formula": "CsAgAu2S2", "space_group": "C2/m", "share_of_atoms": 0.5, "formation_energy_eV_per_atom": -0.524, "structure_is_from": "OQMD"}], "energy_above_that_mixture_meV_per_atom": 5}, "notes_on_the_results": {"notes": ["The relaxed crystal is itself among the listed phases, one from OQMD.", "No moments survive from a start with parallel spins.", "The band gap is indirect, from the zone-boundary point k = (0, 0, 0.5) to the zone-boundary point k = (0.5, 0.5, 0). The least direct gap lies at the zone-boundary point k = (0, 0, 0.5). Here k is in the reciprocal axes of the conventional cell."], "on_the_method": {"known_error": "On compounds with a large volume per atom in our tests, it missed measured formation enthalpies by 0.06 eV per atom and volumes by 1.7% on average. Its competing phases and elements may have used any of our builds. Put on one zero, their energies agreed within 0.13 meV per atom in nine of ten, but about one magnetic run in fifty ended in another state."}}, "run_times": {"relaxation_and_ground_state": ["The learned potential PET-MAD, first guess at the structure, which DFT may not use (6 atoms): 12 s on 4 vCPUs (Intel Xeon).", "r²SCAN+rVV10 single point, 3 runs (6 atoms): from 6 s (36 k-points) to 11 s (240 k-points) on 4 vCPUs, summing to 28 s.", "r²SCAN+rVV10 relaxation, 2 runs (6 atoms, 50 k-points): 7 s (2 steps) and 12 s (7 steps) on 4 vCPUs.", "r²SCAN+rVV10 single point with band energies, 2 runs (6 atoms, 50 k-points): 8 s (bands at 38 k-points) and 13 s (bands at 107 k-points) on 4 vCPUs.", "r²SCAN+rVV10+SOC single point with band energies (6 atoms, 36 k-points, bands at 11 k-points): 5 s on 16 vCPUs (AMD EPYC).", "Together these used 6.7 vCPU-minutes."]}}